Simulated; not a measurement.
{"formula": "LiTl2SbS4", "space_group": "I-4", "property": "orbital make-up of the electronic states", "method": {"name": "r²SCAN+rVV10, with Löwdin's projections of the states", "program": "our DFT code", "known_error": "In our tests on 61 crystals, our DFT code and VASP agreed within 0.05 eV on a centre and 1 point on a share nine times in ten, but another choice of orbitals often changes a share by 10 to 60% of itself, and typically moves a centre by 0.1 eV, or by 0.3 for an early metal's d and 0.7 for a metal's p."}, "notes": ["Our DFT code projects the states on free atoms' orbitals, made orthogonal by Löwdin's method, and our own script averages over energy, so counts and shares are approximate.", "A shell's centre is the mean energy of the middle 80% of its filled states, over all its element's atoms, and its marks are the means around their 10% and 90% points. Its count includes its share of the bonds, so a formally empty shell has one too.", "Energies are from the valence-band top, and states are counted down to −17 eV. A shell may have gaps between its marks, so its centre is a mean and needn't be a level. Weight in a distant band can pull a mark far out, and the centre too.", "The shares of the highest filled and the lowest empty state are means over any states that are degenerate with them. Those within 0.3 eV can differ, since a flatter band nearby can outweigh that state.", "The rest of the states lies in shells that aren't named, such as most elements' outer s, or in no orbital, as between the atoms. Most metals' empty p shells aren't projected on, so their neighbours' counts and shares take in part of that weight.", "These states are calculated without spin–orbit coupling, which would split Sb 5p and Tl 6p.", "The remaining notes are on the crystal's structure and ground state.", "The gap in r²SCAN+rVV10 is typically 20 to 30% too narrow, by our tests."], "structure": {"cell": {"a": 7.291, "c": 7.956}, "sites": [["Li", "2a", 0, 0, 0], ["Tl", "2b", 0, 0, 0.5], ["Tl", "2c", 0, 0.5, 0.25], ["Sb", "2d", 0, 0.5, 0.75], ["S", "8g", 0.1539, 0.2734, 0.9053]], "relaxed_in": "r²SCAN+rVV10", "starting_structure": "a calculated one from the Alexandria database"}, "values": {"filled_shells": {"Tl 6s": {"electrons_per_atom": 1.9, "centre_eV": -4.06, "lower_mark_eV": -5.3, "upper_mark_eV": -0.6}, "Tl 6p": {"electrons_per_atom": 0.9, "centre_eV": null, "lower_mark_eV": null, "upper_mark_eV": -1.3}, "Sb 5s": {"electrons_per_atom": 1.3, "centre_eV": -10.72, "lower_mark_eV": -14.1, "upper_mark_eV": -7.7}, "Sb 5p": {"electrons_per_atom": 2.5, "centre_eV": null, "lower_mark_eV": null, "upper_mark_eV": -3.1}, "S 3p": {"electrons_per_atom": 4.7, "centre_eV": -2.12, "lower_mark_eV": -5.0, "upper_mark_eV": -0.7}}, "shares_within_0.3_eV_of_the_valence_band_top_percent": {"S 3p": 73, "Tl 6s": 22, "Tl 6p": 1, "Sb 5p": 1, "the rest": 3}, "shares_within_0.3_eV_of_the_conduction_band_bottom_percent": {"S 3p": 53, "Sb 5s": 25, "Tl 6p": 13, "Sb 5p": 1, "the rest": 8}, "shares_of_the_highest_filled_state_percent": {"S 3p": 73, "Tl 6s": 24, "the rest": 3}, "shares_of_the_lowest_empty_state_percent": {"S 3p": 50, "Sb 5s": 27, "Tl 6p": 15, "the rest": 8}}, "ground_state": {"method": "r²SCAN+rVV10", "program": "our DFT code", "energy_above_hull_meV_per_atom": 34, "magnetic_order": "none"}, "notes_on_the_results": {"notes": ["Part of Tl 6p lies far down, among the s bands, which pull its lower mark down to −12.8 eV, and can pull its centre too, which comes out at −3.92 eV, so neither is given as a value.", "Part of Sb 5p lies far down, among the s bands, which pull its lower mark down to −12.4 eV, and can pull its centre too, which comes out at −6.10 eV, so neither is given as a value."]}, "run_times": {"this_property": ["Our DFT code, r²SCAN+rVV10 single point with density of states (8 atoms, 5×5×5 k-mesh, 11×11×11 k-mesh for the density of states): 24 s on 16 vCPUs (Intel Xeon)."]}}